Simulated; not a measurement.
{"property": "how strain changes a hop's barrier", "host": "orthorhombic Si2N2O", "formula": "Si2N2O", "defect": "an interstitial Li", "symbol": "Li_i", "method": "Plane-wave PAW DFT, in a supercell of 160 sites with one k-point away from Γ, Gaussian smearing of 0.01 eV and no symmetry, at 0 K and without vibrations, dispersion or spin–orbit coupling. The starts are the lowest form and the highest saddle of the lowest path for long-range travel that a search with elastic bands had found in r²SCAN, without strain and with an older build. r²SCAN relaxed the atoms to 0.005 eV/Å without strain, and to 0.01 at each strain of the series. The saddle, to twice those forces, came from a minimum-mode search that tested its curvature and order once but not its ends, and was mostly followed by relaxations across that mode and our own Newton steps along it. HSE06 and PBEsol each moved the atoms again, without strain. Each method has its own lattice and elastic constants, and its cutoff's middle is 570 eV in r²SCAN, 510 eV in HSE06 and 510 eV in PBEsol. Each relaxed cell was searched for lower electronic states. A strained one starts from the unstrained structure and magnetic order, so another form may come lower under strain. Dipoles come from the stress less the perfect supercell's, averaged over the defect's own symmetry. Charged formation energies have Kumagai and Oba's correction, with r²SCAN's static permittivity and its slope in the strain. Their dipoles take the band edge's own slope, in place of the program's estimated offset. A barrier is a plain difference of energies.", "known_error": "This kind missed its check against measurements. The main methods missed five measured migration volumes, all small, by 93% of their mean size on average. Only one was in a host with a gap, germanium, where r²SCAN has the right sign but over twice the size. No saddle's anisotropy was checked. A migration volume can depend on the supercell's size, mostly in oxides and Ge. In r²SCAN a larger supercell changed 13 of 77 migration volumes by over 10% and 0.5 Å³, with a median of 19% among those. Ten of them were among the 32 in oxides, and two among the five in Ge.", "definitions": "Strain and stress are positive in tension. The conventional cell's a lies along x and its b in the plane of x and y, and tensors are listed as xx, yy, zz, yz, xz and xy. The elastic dipole is minus the formation energy's slope in the strain, with the atoms' chemical potentials fixed. The relaxation volume is that energy's slope in the pressure, where 1 Å³ is 6.24 meV/GPa. It's the crystal's change of volume at a fixed number of sites. An atom's listed neighbours are only its nearest, and may leave out bonds that are over about a tenth longer. A charged defect's values depend on where its electrons go, and have the Fermi level tied to the valence band's top unless they name the conduction band. Where a strain splits either edge, dipoles and slopes take its mean. The barrier is the saddle's energy over the lowest form's, which needn't lie beside it, and leaves out the defect's formation. The migration dipole is the saddle's less the mean over the lowest form's orientations, and a positive migration volume means that pressure raises the barrier. Under biaxial strain the crystal is a film on the named plane with a free face, and under uniaxial stress a bar along the named direction with free sides, both by linear elasticity.", "notes": ["This charge needn't be the stable one at a given Fermi level.", "Without strain, one such path runs only along one line, or any equivalent one, and the search found none as low that spreads further.", "At a volume change of +1.5% in r²SCAN, the lowest form may have changed its form, as an atom moved 0.51 Å."], "host_crystal": {"space_group": "Cmc2_1", "a_b_c_Å": {"r²SCAN": [8.885, 5.501, 4.856], "HSE06": [8.887, 5.506, 4.857], "PBEsol": [8.92, 5.517, 4.864]}, "volume_per_atom_Å3": {"r²SCAN": 11.87, "HSE06": 11.88, "PBEsol": 11.97}, "bulk_modulus_GPa": {"r²SCAN": 134, "HSE06": 143, "PBEsol": 123}, "elastic_constants_in_r²SCAN_GPa": {"C11": 322, "C12": 78, "C13": 51, "C22": 245, "C23": 31, "C33": 338, "C44": 144, "C55": 64, "C66": 79}, "band_gap_eV": {"r²SCAN": 5.63, "HSE06": 6.59, "PBEsol": 4.95}, "gap_under_pressure_meV_per_GPa": {"r²SCAN": 66.4, "HSE06": 57.8, "PBEsol": 64.8}}, "lowest_form": {"charge": 1, "net_spin_μB": 0, "structure_in_r²SCAN": {"point_group_within_0.1_Å": "m", "in_words": "One Li lies between the sites, with 2 O at 2.20 to 2.27 Å and 2 N at 2.35 Å.", "nearest_atoms_Å": ["Li 0.00 0.00 0.00", "O 0.00 2.19 -0.12", "O 0.00 -0.81 2.12", "N -1.87 -1.27 -0.64", "N 1.87 -1.27 -0.64"]}, "Bader_charges_and_volumes_in_r²SCAN": "Li +0.92 e and 3.7 Å³; the perfect host's N -2.41 e and 17.5 Å³; the perfect host's O -1.70 e and 17.9 Å³; the perfect host's Si +3.26 e and 3.0 Å³", "elastic_dipole_eV": {"r²SCAN": [-6.3, -6.3, -6.3, 0.6, 0.0, 0.0], "HSE06": [-6.1, -5.9, -6.4, 0.6, 0.0, 0.0], "PBEsol": [-6.7, -6.4, -6.4, 0.6, 0.0, 0.0]}, "relaxation_volume_Å3": {"r²SCAN": -7.6, "HSE06": -6.9, "PBEsol": -8.4}, "relaxation_volume_with_the_Fermi_level_at_the_conduction_band_Å3": {"r²SCAN": 3.1, "HSE06": 2.4, "PBEsol": 2.0}}, "saddle": {"charge": 1, "net_spin_μB": 0, "structure_in_r²SCAN": {"point_group_within_0.1_Å": "m", "in_words": "One Li lies between the sites, with 2 O at 1.88 to 1.99 Å.", "nearest_atoms_Å": ["Li 0.00 0.00 0.00", "O 0.00 1.45 1.20", "O 0.00 -1.64 -1.11"]}, "Bader_charges_and_volumes_in_r²SCAN": "Li +0.91 e and 3.8 Å³", "elastic_dipole_eV": {"r²SCAN": [-4.7, 0.2, -1.5, 1.0, 0.0, 0.0], "HSE06": [-4.7, 0.3, -1.5, 0.7, 0.0, 0.0], "PBEsol": [-4.9, -0.1, -1.6, 0.9, 0.0, 0.0]}, "relaxation_volume_Å3": {"r²SCAN": -1.9, "HSE06": -1.8, "PBEsol": -2.4}, "relaxation_volume_with_the_Fermi_level_at_the_conduction_band_Å3": {"r²SCAN": 8.7, "HSE06": 7.5, "PBEsol": 8.0}}, "hop": {"largest_moves_between_its_ends": "Li by (0.0, 1.5, -2.4) Å", "barrier_eV": {"r²SCAN": 0.15, "HSE06": 0.1, "PBEsol": 0.15}, "migration_dipole_eV": {"r²SCAN": [1.6, 6.5, 4.8, 1.0, 0.0, 0.0], "HSE06": [1.5, 6.3, 4.8, 0.7, 0.0, 0.0], "PBEsol": [1.8, 6.3, 4.7, 0.9, 0.0, 0.0]}, "migration_volume_Å3": {"r²SCAN": 5.6, "HSE06": 5.1, "PBEsol": 6.0}, "slopes_of_the_barrier": {"meV_per_%_of_biaxial_strain": {"(0 0 1)": {"r²SCAN": -70, "HSE06": -63, "PBEsol": -69}}, "meV_per_%_of_strain_under_uniaxial_stress": {"[1 0 0]": {"r²SCAN": 9, "HSE06": 13, "PBEsol": 7}}}, "classical_rates_with_an_assumed_prefactor_of_1e13_per_s": {"at_400_°C": "A method's barrier is under 3 kT, so such a rate doesn't apply."}}, "agreement_of_the_methods": "Each of the defect's volumes and slopes has 3 methods. Of the 7 that aren't close to zero, they agree on every sign, and their range is a median 19% of the largest size.", "series_in_r²SCAN": {"hydrostatic_pressure": {"volume_change_%": [-1.5, 0.0, 1.5], "pressure_GPa": [1.95, 0.0, -2.08], "lowest_form": {"mean_distance_from_Li_to_its_2_nearest_O_Å": [2.181, 2.231, 2.499]}, "saddle": {"mean_distance_from_Li_to_its_2_nearest_O_Å": [1.907, 1.931, 1.957]}, "barrier_eV": [0.225, 0.15, 0.096]}, "biaxial_strain_on_(0 0 1)": {"strain_%": [-2.0, -1.0, 0.0, 1.0, 2.0], "stress_GPa": [-6.44, -3.37, 0.0, 3.68, 7.53], "volume_change_per_unit_strain": 1.76, "lowest_form": {"mean_distance_from_Li_to_its_2_nearest_O_Å": [2.15, 2.191, 2.231, 2.266, 2.295]}, "saddle": {"mean_distance_from_Li_to_its_2_nearest_O_Å": [1.871, 1.901, 1.931, 1.962, 1.992]}, "barrier_eV": [0.319, 0.229, 0.15, 0.089, 0.046]}, "uniaxial_stress_along_[1 0 0]": {"strain_%": [-1.0, 0.0, 1.0], "stress_GPa": [-2.91, 0.0, 2.94], "volume_change_per_unit_strain": 0.57, "lowest_form": {"mean_distance_from_Li_to_its_2_nearest_O_Å": [2.215, 2.231, 2.245]}, "saddle": {"mean_distance_from_Li_to_its_2_nearest_O_Å": [1.93, 1.931, 1.931]}, "barrier_eV": [0.142, 0.15, 0.161]}}, "run_times": ["r²SCAN relaxation and search for lower states of the perfect supercell, in the DFT code (160 atoms): 101 s on 8 vCPUs (AMD EPYC).", "r²SCAN relaxation and search for lower states, in the DFT code (161 atoms): 110 s on 8 vCPUs (AMD EPYC).", "r²SCAN relaxations and searches for lower states under strain of the perfect supercell, in the DFT code, 3 runs (160 atoms): 156 to 574 s each on 8 vCPUs (AMD EPYC).", "r²SCAN relaxations and searches for lower states under strain, in the DFT code (161 atoms): 690 s on 8 vCPUs (AMD EPYC).", "r²SCAN saddle search and search for lower states, in the DFT code (161 atoms): 413 s on 8 vCPUs (AMD EPYC).", "r²SCAN saddle searches and searches for lower states under strain, in the DFT code (161 atoms): 1,927 s on 8 vCPUs (Intel Xeon).", "HSE06 relaxation and search for lower states of the perfect supercell, in the DFT code (160 atoms): 24 s on one H200.", "HSE06 relaxation and search for lower states, in the DFT code (161 atoms): 22 s on one H200.", "HSE06 saddle search and search for lower states, in the DFT code (161 atoms): 26 s on one H200.", "PBEsol relaxation and search for lower states of the perfect supercell, in the DFT code (160 atoms): 53 s on 8 vCPUs (AMD EPYC).", "PBEsol relaxation and search for lower states, in the DFT code (161 atoms): 76 s on 8 vCPUs (AMD EPYC).", "PBEsol saddle search and search for lower states, in the DFT code (161 atoms): 48 s on 8 vCPUs (AMD EPYC)."]}